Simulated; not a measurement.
{"formula": "TiAgIn2", "space_group": "P4/mmm", "property": "relaxed structure and formation energy", "method": {"name": "r²SCAN", "program": "dft", "known_error": "On alloys and other crystals with few anions or none in our tests, it missed measured formation enthalpies by 0.05 eV per atom and volumes by 1.5% on average. Its competing phases and elements may have used any of our builds. Put on one zero, their energies agreed within 0.13 meV per atom in nine of ten, but about one magnetic run in fifty ended in another state."}, "notes": ["A learned potential took the relaxation's first steps, and DFT finished it. No distortion of lower symmetry was looked for, except any that an order of spins or orbitals brings, so the crystal may be unstable against one.", "The hull is built from a list of measured and predicted phases of these elements, in the same method. Most of those were relaxed by a learned potential and then loosely by DFT, which in a few left the potential's cell as it was.", "In our tests the cohesive energies of 22 transition metals missed by 0.4 eV per atom on average, and a compound carries its elements' errors in proportion.", "The states at the Fermi level are averaged over about 0.1 eV.", "The formation energy is relative to ω-Ti (lower in r²SCAN than its usual form), fcc Ag and tetragonal In.", "Our list of phases has no other structure of this formula, so none was compared."], "caution": "Some of these results are doubtful; see the notes after them.", "structure": {"cell": {"a": 3.065, "c": 8.239}, "sites": [["Ti", "1a", 0, 0, 0], ["Ag", "1b", 0, 0, 0.5], ["In", "2h", 0.5, 0.5, 0.2462]], "relaxed_in": "r²SCAN", "before_relaxation": {"source": "a calculated one from the Alexandria database", "space_group": "P4/mmm", "cell": {"a": 3.08, "c": 8.327}, "sites": [["Ti", "1a", 0, 0, 0], ["Ag", "1b", 0, 0, 0.5], ["In", "2h", 0.5, 0.5, 0.2444]]}}, "values": {"formation_energy_eV_per_atom": -0.128, "energy_above_hull_meV_per_atom": 63, "cohesive_energy_eV_per_atom": 3.22, "band_gap_eV": 0.0, "states_at_fermi_level_per_eV_per_atom": 0.43, "unenhanced_sommerfeld_coefficient_mJ_per_K2_per_mol_of_atoms": 1.0, "density_g_per_cm3": 8.27, "volume_Å3_per_atom": 19.35, "magnetic_order": "antiferromagnetic", "kind_of_order_is_decided_in_this_method": false, "net_moment_μB_per_formula_unit": 0.0, "dimensions_of_bonding": 3, "is_polar": false, "nearest_neighbours_Å": {"Ti–In": 2.97, "Ag–In": 3.01}, "neighbours": {"Ti": "8 In at 2.97 Å and 4 Ti at 3.07 Å [cuboctahedron]", "Ag": "8 In at 3.01 Å and 4 Ag at 3.07 Å [cuboctahedron]", "In": "4 Ti at 2.97 Å, 4 Ag at 3.01 Å and 4 In at 3.07 Å [cuboctahedron]"}, "lowest_mixture_of_other_formulas": [{"formula": "Ti2In5", "space_group": "P4/mbm", "share_of_atoms": 0.5, "formation_energy_eV_per_atom": -0.251, "structure_is_from": "the Materials Project"}, {"formula": "Ag7In", "space_group": "Fm-3m", "share_of_atoms": 0.286, "formation_energy_eV_per_atom": -0.032, "structure_is_from": "Alexandria"}, {"formula": "TiIn", "space_group": "P4/mmm", "share_of_atoms": 0.214, "formation_energy_eV_per_atom": -0.263, "structure_is_from": "the Materials Project"}], "energy_above_that_mixture_meV_per_atom": 63}, "notes_on_the_results": {"notes": ["The magnetic order is undecided, since the lowest states are too close to rank with confidence. Only some starts reach its moments, and DFT often gives such a metal moments that the real one lacks, so this one's may not be real."]}, "run_times": {"relaxation_and_ground_state": ["The learned potential PET-MAD, first guess at the structure, which DFT may not use (4 atoms): 18 s on 4 vCPUs (AMD EPYC).", "r²SCAN single point, 13 runs: from 6 s (4 atoms, 512 k-points, light settings) to 1.8 min (8 atoms, 256 k-points, spin-polarised, light settings) on 4 vCPUs (Intel Xeon), summing to 5.0 min.", "r²SCAN single point (8 atoms, 1,440 k-points, spin-polarised): 27 s on 16 vCPUs (Intel Xeon).", "r²SCAN relaxation, 2 runs (4 atoms, 432 k-points, spin-polarised, 7 steps): 71 to 76 s each on 4 vCPUs (Intel Xeon).", "r²SCAN relaxation, 7 runs: from 6 s (4 atoms, 2,700 k-points, 5 steps) to 46 s (8 atoms, 1,440 k-points, spin-polarised, 4 steps) on 16 vCPUs, summing to 2.4 min.", "r²SCAN single point with band energies (8 atoms, 1,440 k-points, bands at 251 k-points, spin-polarised): 35 s on 16 vCPUs (Intel Xeon).", "Together these used 86 vCPU-minutes."]}}